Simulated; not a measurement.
{"series": "Fluorite oxides with 1 Sr on cation sites and 1 anion vacancy, in a cell of 32 formula units, as a (001) film at +1% strain", "what_changes": "the host", "about": "These values are gathered from the members' own records, and the series may have further members that aren't given here. A pair of members is compared in the methods that have both. The methods disagree on it if two put it in opposite orders, each by more than any stated margin, and it's otherwise too close to tell if one is within that margin. Signs are counted likewise. A percentage is null where the mean size is within the margin. Agreement between methods doesn't show that they're right.", "quantities": [{"quantity": "the monoclinic (P2₁/c) phase's energy over that of the polar phase in the film's named orientation, in meV per formula unit", "methods_and_checks": ["DFT, from structures that the learned potential PET-MAD proposed. Each semilocal functional has its own relaxations, and any other method is a single point on those of r²SCAN+rVV10. A film is a bulk cell, strained from its own composition's stress-free polar phase. This phase takes its lowest orientation on that plane in r²SCAN+rVV10, while the polar one that it's set against isn't turned. The other methods mostly keep that orientation, which needn't be their lowest. The nearest checks against measurements follow, for r²SCAN+rVV10. The tetragonal phase's energy over the monoclinic's at 0 K, against the heats of that change in hot HfO2 and ZrO2: 28% too high on 2 values (mark 30%); the change is 98% off. This missed our marks. Whether the dopants with which one lab found a high remanent polarisation (Y, La, Sr, Ba, Nd, Sm and Er) favour polar over monoclinic HfO2, at 6.25%, more than those with a low one (Al, Ga, In, Mg, Co and Ni): 42 of 42 pairs go the right way. This met our marks. The order within either group wasn't tested. Which way HfO2's phases move with more Y, Sr, Ba, Mg or Ce, against experiment: 5 of 6 go the right way. This met our marks. The wrong one is Mg's."], "members": [{"member": "Hf0.5Zr0.5O2", "r²SCAN+rVV10": -24.8, "r²SCAN": -37.3, "PBEsol": -41.2, "LDA": -31.1, "HSE06": -46.2}, {"member": "HfO2", "r²SCAN+rVV10": -29.7, "r²SCAN": -42.9, "PBEsol": -45.4, "LDA": -36.2, "HSE06": -48.6}, {"member": "ZrO2", "r²SCAN+rVV10": -22.5, "r²SCAN": -34.6, "PBEsol": -39.7, "LDA": -29.0, "HSE06": -45.3}], "agreement": {"margin": 2.0, "all methods": {"on_each_member's_sign": {"agree": 3, "disagree": 0}, "on_each_pair's_order": {"agree": 2, "disagree": 0, "too_close_to_tell": 1}}, "r²SCAN against r²SCAN+rVV10": {"on_each_member's_sign": {"agree": 3, "disagree": 0}, "on_each_pair's_order": {"agree": 3, "disagree": 0}, "mean_difference": -12.6, "mean_absolute_difference_as_percent_of_the_mean_size": 49.1, "mean_absolute_difference_in_changes_between_members_as_percent_of_their_mean_size": 15.3}, "PBEsol against r²SCAN+rVV10": {"on_each_member's_sign": {"agree": 3, "disagree": 0}, "on_each_pair's_order": {"agree": 2, "disagree": 0, "too_close_to_tell": 1}, "mean_difference": -16.4, "mean_absolute_difference_as_percent_of_the_mean_size": 64.0, "mean_absolute_difference_in_changes_between_members_as_percent_of_their_mean_size": 20.8}, "LDA against r²SCAN+rVV10": {"on_each_member's_sign": {"agree": 3, "disagree": 0}, "on_each_pair's_order": {"agree": 3, "disagree": 0}, "mean_difference": -6.43, "mean_absolute_difference_as_percent_of_the_mean_size": 25.1, "mean_absolute_difference_in_changes_between_members_as_percent_of_their_mean_size": 2.8}, "HSE06 against r²SCAN+rVV10": {"on_each_member's_sign": {"agree": 3, "disagree": 0}, "on_each_pair's_order": {"agree": 2, "disagree": 0, "too_close_to_tell": 1}, "mean_difference": -21.0, "mean_absolute_difference_as_percent_of_the_mean_size": 81.9, "mean_absolute_difference_in_changes_between_members_as_percent_of_their_mean_size": 54.2}}}, {"quantity": "the tetragonal (P4₂/nmc) phase's energy over that of the polar phase in the film's named orientation, in meV per formula unit", "methods_and_checks": ["DFT, from structures that the learned potential PET-MAD proposed. Each semilocal functional has its own relaxations, and any other method is a single point on those of r²SCAN+rVV10. A film is a bulk cell, strained from its own composition's stress-free polar phase. This phase takes its lowest orientation on that plane in r²SCAN+rVV10, while the polar one that it's set against isn't turned. The other methods mostly keep that orientation, which needn't be their lowest. The nearest checks against measurements follow, for r²SCAN+rVV10. The tetragonal phase's energy over the monoclinic's at 0 K, against the heats of that change in hot HfO2 and ZrO2: 28% too high on 2 values (mark 30%); the change is 98% off. This missed our marks. Whether the dopants with which one lab found a high remanent polarisation (Y, La, Sr, Ba, Nd, Sm and Er) favour polar over monoclinic HfO2, at 6.25%, more than those with a low one (Al, Ga, In, Mg, Co and Ni): 42 of 42 pairs go the right way. This met our marks. The order within either group wasn't tested. Which way HfO2's phases move with more Y, Sr, Ba, Mg or Ce, against experiment: 5 of 6 go the right way. This met our marks. The wrong one is Mg's."], "members": [{"member": "Hf0.5Zr0.5O2", "note": "Its own record lists a doubt. The cell that is listed as tetragonal is so only on average. It has distorted with the cell's own period, and only 26% of the Hf and Zr that could have eight bonds keep them. An undistorted tetragonal phase would lie higher. In r²SCAN, the tetragonal phase relaxed to a structure nearer to the monoclinic phase. In PBEsol, the tetragonal phase distorted past our own limits for counting it as that phase.", "r²SCAN+rVV10": 34.1, "LDA": 31.7, "HSE06": 25.5}, {"member": "HfO2", "note": "No value, as the tetragonal phase relaxed to a structure nearer to the polar phase."}, {"member": "ZrO2", "note": "Its own record lists a doubt. The cell that is listed as tetragonal is so only on average. It has distorted with the cell's own period, and only 63% of the Hf and Zr that could have eight bonds keep them. An undistorted tetragonal phase would lie higher. In r²SCAN, the tetragonal phase relaxed to a structure nearer to the polar phase.", "r²SCAN+rVV10": 26.3, "PBEsol": 24.9, "LDA": 22.4, "HSE06": 24.2}], "agreement": {"margin": 2.0, "all methods": {"on_each_member's_sign": {"agree": 2, "disagree": 0}, "on_each_pair's_order": {"agree": 0, "disagree": 0, "too_close_to_tell": 1}}, "LDA against r²SCAN+rVV10": {"on_each_member's_sign": {"agree": 2, "disagree": 0}, "on_each_pair's_order": {"agree": 1, "disagree": 0}, "mean_difference": -3.15, "mean_absolute_difference_as_percent_of_the_mean_size": 10.4, "mean_absolute_difference_in_changes_between_members_as_percent_of_their_mean_size": 19.2}, "HSE06 against r²SCAN+rVV10": {"on_each_member's_sign": {"agree": 2, "disagree": 0}, "on_each_pair's_order": {"agree": 0, "disagree": 0, "too_close_to_tell": 1}, "mean_difference": -5.35, "mean_absolute_difference_as_percent_of_the_mean_size": 17.7, "mean_absolute_difference_in_changes_between_members_as_percent_of_their_mean_size": 83.3}}}, {"quantity": "the best-oriented polar phase's energy over that of the polar phase in the film's named orientation, in meV per formula unit", "methods_and_checks": ["DFT, from structures that the learned potential PET-MAD proposed. Each semilocal functional has its own relaxations, and any other method is a single point on those of r²SCAN+rVV10. A film is a bulk cell, strained from its own composition's stress-free polar phase. This phase takes its lowest orientation on that plane in r²SCAN+rVV10, while the polar one that it's set against isn't turned. The other methods mostly keep that orientation, which needn't be their lowest. The nearest checks against measurements follow, for r²SCAN+rVV10. The tetragonal phase's energy over the monoclinic's at 0 K, against the heats of that change in hot HfO2 and ZrO2: 28% too high on 2 values (mark 30%); the change is 98% off. This missed our marks. Whether the dopants with which one lab found a high remanent polarisation (Y, La, Sr, Ba, Nd, Sm and Er) favour polar over monoclinic HfO2, at 6.25%, more than those with a low one (Al, Ga, In, Mg, Co and Ni): 42 of 42 pairs go the right way. This met our marks. The order within either group wasn't tested. Which way HfO2's phases move with more Y, Sr, Ba, Mg or Ce, against experiment: 5 of 6 go the right way. This met our marks. The wrong one is Mg's."], "members": [{"member": "Hf0.5Zr0.5O2", "r²SCAN+rVV10": -5.7, "r²SCAN": -5.4, "PBEsol": -5.2, "LDA": -5.3, "HSE06": -4.5}, {"member": "HfO2", "r²SCAN+rVV10": -5.8, "r²SCAN": -5.7, "PBEsol": -5.4, "LDA": -5.6, "HSE06": -2.3}, {"member": "ZrO2", "r²SCAN+rVV10": -5.4, "r²SCAN": -5.3, "PBEsol": -5.0, "LDA": -5.0, "HSE06": -5.7}], "agreement": {"margin": 2.0, "all methods": {"on_each_member's_sign": {"agree": 3, "disagree": 0}, "on_each_pair's_order": {"agree": 0, "disagree": 0, "too_close_to_tell": 3}}, "r²SCAN against r²SCAN+rVV10": {"on_each_member's_sign": {"agree": 3, "disagree": 0}, "on_each_pair's_order": {"agree": 0, "disagree": 0, "too_close_to_tell": 3}, "mean_difference": 0.167, "mean_absolute_difference_as_percent_of_the_mean_size": 3.0, "mean_absolute_difference_in_changes_between_members_as_percent_of_their_mean_size": null}, "PBEsol against r²SCAN+rVV10": {"on_each_member's_sign": {"agree": 3, "disagree": 0}, "on_each_pair's_order": {"agree": 0, "disagree": 0, "too_close_to_tell": 3}, "mean_difference": 0.433, "mean_absolute_difference_as_percent_of_the_mean_size": 7.7, "mean_absolute_difference_in_changes_between_members_as_percent_of_their_mean_size": null}, "LDA against r²SCAN+rVV10": {"on_each_member's_sign": {"agree": 3, "disagree": 0}, "on_each_pair's_order": {"agree": 0, "disagree": 0, "too_close_to_tell": 3}, "mean_difference": 0.333, "mean_absolute_difference_as_percent_of_the_mean_size": 5.9, "mean_absolute_difference_in_changes_between_members_as_percent_of_their_mean_size": null}, "HSE06 against r²SCAN+rVV10": {"on_each_member's_sign": {"agree": 3, "disagree": 0}, "on_each_pair's_order": {"agree": 0, "disagree": 0, "too_close_to_tell": 3}, "mean_difference": 1.47, "mean_absolute_difference_as_percent_of_the_mean_size": 29.6, "mean_absolute_difference_in_changes_between_members_as_percent_of_their_mean_size": null}}}, {"quantity": "the polar phase's gap, in eV", "methods_and_checks": ["DFT, from structures that the learned potential PET-MAD proposed. Each semilocal functional has its own relaxations, and any other method is a single point on those of r²SCAN+rVV10. A film is a bulk cell, strained from its own composition's stress-free polar phase. The gap counts a defect's level. The nearest checks against measurements follow. The HSE06 gap, against a film of Hf0.5Zr0.5O2: 6% too high on 1 value (mark 10%). This met our marks."], "members": [{"member": "Hf0.5Zr0.5O2", "r²SCAN+rVV10": 3.99, "r²SCAN": 4.05, "PBEsol": 3.55, "LDA": 3.52, "HSE06": 5.11}, {"member": "HfO2", "r²SCAN+rVV10": 4.1, "r²SCAN": 4.17, "PBEsol": 3.64, "LDA": 3.59, "HSE06": 5.23}, {"member": "ZrO2", "r²SCAN+rVV10": 3.92, "r²SCAN": 3.97, "PBEsol": 3.49, "LDA": 3.45, "HSE06": 5.02}], "agreement": {"margin": 0.03, "all methods": {"on_each_member's_sign": {"agree": 3, "disagree": 0}, "on_each_pair's_order": {"agree": 3, "disagree": 0}}, "r²SCAN against r²SCAN+rVV10": {"on_each_member's_sign": {"agree": 3, "disagree": 0}, "on_each_pair's_order": {"agree": 3, "disagree": 0}, "mean_difference": 0.06, "mean_absolute_difference_as_percent_of_the_mean_size": 1.5, "mean_absolute_difference_in_changes_between_members_as_percent_of_their_mean_size": 11.1}, "PBEsol against r²SCAN+rVV10": {"on_each_member's_sign": {"agree": 3, "disagree": 0}, "on_each_pair's_order": {"agree": 3, "disagree": 0}, "mean_difference": -0.443, "mean_absolute_difference_as_percent_of_the_mean_size": 11.1, "mean_absolute_difference_in_changes_between_members_as_percent_of_their_mean_size": 16.7}, "LDA against r²SCAN+rVV10": {"on_each_member's_sign": {"agree": 3, "disagree": 0}, "on_each_pair's_order": {"agree": 3, "disagree": 0}, "mean_difference": -0.483, "mean_absolute_difference_as_percent_of_the_mean_size": 12.1, "mean_absolute_difference_in_changes_between_members_as_percent_of_their_mean_size": 22.2}, "HSE06 against r²SCAN+rVV10": {"on_each_member's_sign": {"agree": 3, "disagree": 0}, "on_each_pair's_order": {"agree": 3, "disagree": 0}, "mean_difference": 1.12, "mean_absolute_difference_as_percent_of_the_mean_size": 27.9, "mean_absolute_difference_in_changes_between_members_as_percent_of_their_mean_size": 16.7}}}, {"quantity": "the barrier to uniform reversal by the tetragonal structure, in meV per formula unit", "methods_and_checks": ["DFT, from structures that the learned potential PET-MAD proposed. Each semilocal functional has its own relaxations, and any other method is a single point on those of r²SCAN+rVV10. A film is a bulk cell, strained from its own composition's stress-free polar phase. A barrier is its top over the starting state, so it leaves out the larger climb from any lower structure on the way. Barriers have no measured values. The nearest checks against measurements follow, for r²SCAN+rVV10. The steepest slope of a uniform reversal's energy against its polarisation, on the route where it's least, against the coercive fields along c of (111) HfO2 films with Ce, Y or Zr: 7.7 times as large on 5 values (mark 50%). This missed our marks. Films switch by nuclei and moving walls."], "members": [{"member": "Hf0.5Zr0.5O2", "r²SCAN+rVV10": 56.4, "r²SCAN": 54.0, "PBEsol": 54.1, "LDA": 53.6, "HSE06": 53.2}, {"member": "HfO2", "note": "Its own record lists a doubt. In r²SCAN the band by the tetragonal structure settled on another way than in r²SCAN+rVV10, so its top (71.4 meV per formula unit) isn't counted as this route's barrier. In PBEsol the band by the tetragonal structure settled on another way than in r²SCAN+rVV10, so its top (70.2 meV per formula unit) isn't counted as this route's barrier.", "r²SCAN+rVV10": 77.2, "LDA": 72.6, "HSE06": 73.5}, {"member": "ZrO2", "note": "Its own record lists a doubt. In r²SCAN the band by the tetragonal structure settled on another way than in r²SCAN+rVV10, so its top (32.1 meV per formula unit) isn't counted as this route's barrier. In PBEsol the band by the tetragonal structure settled on another way than in r²SCAN+rVV10, so its top (35.2 meV per formula unit) isn't counted as this route's barrier.", "r²SCAN+rVV10": 36.5, "LDA": 38.0, "HSE06": 33.1}], "agreement": {"margin": 2.0, "all methods": {"on_each_member's_sign": {"agree": 3, "disagree": 0}, "on_each_pair's_order": {"agree": 3, "disagree": 0}}, "LDA against r²SCAN+rVV10": {"on_each_member's_sign": {"agree": 3, "disagree": 0}, "on_each_pair's_order": {"agree": 3, "disagree": 0}, "mean_difference": -1.97, "mean_absolute_difference_as_percent_of_the_mean_size": 5.2, "mean_absolute_difference_in_changes_between_members_as_percent_of_their_mean_size": 15.0}, "HSE06 against r²SCAN+rVV10": {"on_each_member's_sign": {"agree": 3, "disagree": 0}, "on_each_pair's_order": {"agree": 3, "disagree": 0}, "mean_difference": -3.43, "mean_absolute_difference_as_percent_of_the_mean_size": 6.1, "mean_absolute_difference_in_changes_between_members_as_percent_of_their_mean_size": 1.2}}}, {"quantity": "the barrier to uniform reversal across the cation planes, in meV per formula unit", "methods_and_checks": ["DFT, from structures that the learned potential PET-MAD proposed. Each semilocal functional has its own relaxations, and any other method is a single point on those of r²SCAN+rVV10. A film is a bulk cell, strained from its own composition's stress-free polar phase. A barrier is its top over the starting state, so it leaves out the larger climb from any lower structure on the way. Barriers have no measured values. The nearest checks against measurements follow, for r²SCAN+rVV10. The steepest slope of a uniform reversal's energy against its polarisation, on the route where it's least, against the coercive fields along c of (111) HfO2 films with Ce, Y or Zr: 7.7 times as large on 5 values (mark 50%). This missed our marks. Films switch by nuclei and moving walls."], "members": [{"member": "Hf0.5Zr0.5O2", "r²SCAN+rVV10": 149.2, "r²SCAN": 163.7, "PBEsol": 151.3, "LDA": 145.2, "HSE06": 181.1}, {"member": "HfO2", "r²SCAN+rVV10": 164.2, "r²SCAN": 178.7, "PBEsol": 165.6, "LDA": 159.2, "HSE06": 195.7}, {"member": "ZrO2", "r²SCAN+rVV10": 132.5, "r²SCAN": 147.0, "PBEsol": 136.3, "LDA": 129.7, "HSE06": 167.2}], "agreement": {"margin": 2.0, "all methods": {"on_each_member's_sign": {"agree": 3, "disagree": 0}, "on_each_pair's_order": {"agree": 3, "disagree": 0}}, "r²SCAN against r²SCAN+rVV10": {"on_each_member's_sign": {"agree": 3, "disagree": 0}, "on_each_pair's_order": {"agree": 3, "disagree": 0}, "mean_difference": 14.5, "mean_absolute_difference_as_percent_of_the_mean_size": 9.8, "mean_absolute_difference_in_changes_between_members_as_percent_of_their_mean_size": 0.0}, "PBEsol against r²SCAN+rVV10": {"on_each_member's_sign": {"agree": 3, "disagree": 0}, "on_each_pair's_order": {"agree": 3, "disagree": 0}, "mean_difference": 2.43, "mean_absolute_difference_as_percent_of_the_mean_size": 1.6, "mean_absolute_difference_in_changes_between_members_as_percent_of_their_mean_size": 7.6}, "LDA against r²SCAN+rVV10": {"on_each_member's_sign": {"agree": 3, "disagree": 0}, "on_each_pair's_order": {"agree": 3, "disagree": 0}, "mean_difference": -3.93, "mean_absolute_difference_as_percent_of_the_mean_size": 2.6, "mean_absolute_difference_in_changes_between_members_as_percent_of_their_mean_size": 6.9}, "HSE06 against r²SCAN+rVV10": {"on_each_member's_sign": {"agree": 3, "disagree": 0}, "on_each_pair's_order": {"agree": 3, "disagree": 0}, "mean_difference": 32.7, "mean_absolute_difference_as_percent_of_the_mean_size": 22.0, "mean_absolute_difference_in_changes_between_members_as_percent_of_their_mean_size": 10.1}}}, {"quantity": "the barrier on the lowest free path found, in meV per formula unit", "methods_and_checks": ["DFT, from structures that the learned potential PET-MAD proposed. Each semilocal functional has its own relaxations, and any other method is a single point on those of r²SCAN+rVV10. A film is a bulk cell, strained from its own composition's stress-free polar phase. A barrier is its top over the starting state, so it leaves out the larger climb from any lower structure on the way. On a free path the rows of atoms needn't reverse in step, so its barrier depends on the cell's size. The main method is r²SCAN+rVV10. The other methods have only the saddle that is highest in the main one. Barriers have no measured values. The nearest checks against measurements follow, for r²SCAN+rVV10. The steepest slope of a uniform reversal's energy against its polarisation, on the route where it's least, against the coercive fields along c of (111) HfO2 films with Ce, Y or Zr: 7.7 times as large on 5 values (mark 50%). This missed our marks. Films switch by nuclei and moving walls."], "members": [{"member": "Hf0.5Zr0.5O2", "note": "Its own record lists a doubt. On the free path HSE06 has only a point at the r²SCAN+rVV10 top, and is much lower there. Its own top may lie elsewhere on that path and be higher.", "r²SCAN+rVV10": 30.2, "r²SCAN": 23.0, "PBEsol": 26.3, "LDA": 35.0, "HSE06": 20.4}, {"member": "HfO2", "note": "Its own record lists a doubt. On the free path HSE06 has only a point at the r²SCAN+rVV10 top, and is much lower there. Its own top may lie elsewhere on that path and be higher.", "r²SCAN+rVV10": 32.8, "r²SCAN": 20.8, "PBEsol": 22.6, "LDA": 33.7, "HSE06": 19.9}, {"member": "ZrO2", "note": "Its own record lists a doubt. On the free path HSE06 has only a point at the r²SCAN+rVV10 top, and is much lower there. Its own top may lie elsewhere on that path and be higher.", "r²SCAN+rVV10": 30.4, "r²SCAN": 23.8, "PBEsol": 26.7, "LDA": 34.6, "HSE06": 18.6}], "agreement": {"margin": 2.0, "all methods": {"on_each_member's_sign": {"agree": 3, "disagree": 0}, "on_each_pair's_order": {"agree": 0, "disagree": 2, "too_close_to_tell": 1}}, "r²SCAN against r²SCAN+rVV10": {"on_each_member's_sign": {"agree": 3, "disagree": 0}, "on_each_pair's_order": {"agree": 0, "disagree": 2, "too_close_to_tell": 1}, "mean_difference": -8.6, "mean_absolute_difference_as_percent_of_the_mean_size": 27.6, "mean_absolute_difference_in_changes_between_members_as_percent_of_their_mean_size": null}, "PBEsol against r²SCAN+rVV10": {"on_each_member's_sign": {"agree": 3, "disagree": 0}, "on_each_pair's_order": {"agree": 0, "disagree": 2, "too_close_to_tell": 1}, "mean_difference": -5.93, "mean_absolute_difference_as_percent_of_the_mean_size": 19.1, "mean_absolute_difference_in_changes_between_members_as_percent_of_their_mean_size": null}, "LDA against r²SCAN+rVV10": {"on_each_member's_sign": {"agree": 3, "disagree": 0}, "on_each_pair's_order": {"agree": 0, "disagree": 0, "too_close_to_tell": 3}, "mean_difference": 3.3, "mean_absolute_difference_as_percent_of_the_mean_size": 10.6, "mean_absolute_difference_in_changes_between_members_as_percent_of_their_mean_size": null}, "HSE06 against r²SCAN+rVV10": {"on_each_member's_sign": {"agree": 3, "disagree": 0}, "on_each_pair's_order": {"agree": 0, "disagree": 0, "too_close_to_tell": 3}, "mean_difference": -11.5, "mean_absolute_difference_as_percent_of_the_mean_size": 36.9, "mean_absolute_difference_in_changes_between_members_as_percent_of_their_mean_size": null}}}, {"quantity": "the polarisation that reverses by the tetragonal structure, in μC/cm²", "methods_and_checks": ["DFT, from structures that the learned potential PET-MAD proposed. Each semilocal functional has its own relaxations, and any other method is a single point on those of r²SCAN+rVV10. A film is a bulk cell, strained from its own composition's stress-free polar phase. The nearest checks against measurements follow, for r²SCAN+rVV10. The polarisation by the tetragonal route, against spontaneous ones inferred from Y-doped HfO2 films: 12% off on 3 values (mark 20%). This met our marks. That polarisation, against √3 times the remanent one of (111) HfO2 films with Ce, Y or Zr: 2.1 times as large on 5 values (mark 20%); the changes are 46% off; 2 of 2 go the right way. This missed our marks. A remanent value counts only the part of a film that is polar and switches."], "members": [{"member": "Hf0.5Zr0.5O2", "r²SCAN+rVV10": 45.3, "r²SCAN": 43.2, "PBEsol": 46.1, "LDA": 48.6}, {"member": "HfO2", "r²SCAN+rVV10": 46.0, "r²SCAN": 43.9, "PBEsol": 46.5, "LDA": 49.3}, {"member": "ZrO2", "r²SCAN+rVV10": 44.8, "r²SCAN": 42.5, "PBEsol": 45.7, "LDA": 48.1}], "agreement": {"margin": 0.3, "all methods": {"on_each_member's_sign": {"agree": 3, "disagree": 0}, "on_each_pair's_order": {"agree": 3, "disagree": 0}}, "r²SCAN against r²SCAN+rVV10": {"on_each_member's_sign": {"agree": 3, "disagree": 0}, "on_each_pair's_order": {"agree": 3, "disagree": 0}, "mean_difference": -2.17, "mean_absolute_difference_as_percent_of_the_mean_size": 4.8, "mean_absolute_difference_in_changes_between_members_as_percent_of_their_mean_size": 16.7}, "PBEsol against r²SCAN+rVV10": {"on_each_member's_sign": {"agree": 3, "disagree": 0}, "on_each_pair's_order": {"agree": 3, "disagree": 0}, "mean_difference": 0.733, "mean_absolute_difference_as_percent_of_the_mean_size": 1.6, "mean_absolute_difference_in_changes_between_members_as_percent_of_their_mean_size": 33.3}, "LDA against r²SCAN+rVV10": {"on_each_member's_sign": {"agree": 3, "disagree": 0}, "on_each_pair's_order": {"agree": 3, "disagree": 0}, "mean_difference": 3.3, "mean_absolute_difference_as_percent_of_the_mean_size": 7.3, "mean_absolute_difference_in_changes_between_members_as_percent_of_their_mean_size": 0.0}}}, {"quantity": "the polarisation that reverses across the cation planes, in μC/cm²", "methods_and_checks": ["DFT, from structures that the learned potential PET-MAD proposed. Each semilocal functional has its own relaxations, and any other method is a single point on those of r²SCAN+rVV10. A film is a bulk cell, strained from its own composition's stress-free polar phase. The nearest checks against measurements follow, for r²SCAN+rVV10. The polarisation by the tetragonal route, against spontaneous ones inferred from Y-doped HfO2 films: 12% off on 3 values (mark 20%). This met our marks. That polarisation, against √3 times the remanent one of (111) HfO2 films with Ce, Y or Zr: 2.1 times as large on 5 values (mark 20%); the changes are 46% off; 2 of 2 go the right way. This missed our marks. A remanent value counts only the part of a film that is polar and switches."], "members": [{"member": "Hf0.5Zr0.5O2", "r²SCAN+rVV10": 66.3, "r²SCAN": 68.0, "PBEsol": 66.1, "LDA": 65.4}, {"member": "HfO2", "r²SCAN+rVV10": 67.0, "r²SCAN": 68.6, "PBEsol": 66.7, "LDA": 65.8}, {"member": "ZrO2", "r²SCAN+rVV10": 65.9, "r²SCAN": 67.6, "PBEsol": 65.8, "LDA": 65.0}], "agreement": {"margin": 0.3, "all methods": {"on_each_member's_sign": {"agree": 3, "disagree": 0}, "on_each_pair's_order": {"agree": 2, "disagree": 0, "too_close_to_tell": 1}}, "r²SCAN against r²SCAN+rVV10": {"on_each_member's_sign": {"agree": 3, "disagree": 0}, "on_each_pair's_order": {"agree": 3, "disagree": 0}, "mean_difference": 1.67, "mean_absolute_difference_as_percent_of_the_mean_size": 2.5, "mean_absolute_difference_in_changes_between_members_as_percent_of_their_mean_size": 9.1}, "PBEsol against r²SCAN+rVV10": {"on_each_member's_sign": {"agree": 3, "disagree": 0}, "on_each_pair's_order": {"agree": 2, "disagree": 0, "too_close_to_tell": 1}, "mean_difference": -0.2, "mean_absolute_difference_as_percent_of_the_mean_size": 0.3, "mean_absolute_difference_in_changes_between_members_as_percent_of_their_mean_size": 18.2}, "LDA against r²SCAN+rVV10": {"on_each_member's_sign": {"agree": 3, "disagree": 0}, "on_each_pair's_order": {"agree": 3, "disagree": 0}, "mean_difference": -1.0, "mean_absolute_difference_as_percent_of_the_mean_size": 1.5, "mean_absolute_difference_in_changes_between_members_as_percent_of_their_mean_size": 27.3}}}]}